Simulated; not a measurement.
{"formula": "Ba3WO6", "space_group": "R-3", "property": "lattice thermal conductivity", "of": {"temperature_K": 300}, "method": {"name": "the phonons' Boltzmann equation with three-phonon, four-phonon and isotope scattering, and wave-like tunnelling between branches, on forces from r²SCAN", "program": "The DFT code, phono3py 4.13 and FourPhonon 1.3, with our own scripts for the force constants", "known_error": "In our test of r²SCAN near 300 K on 44 crystals that are bonded in three dimensions, it lay typically 13% above single crystals' measured values and 50% above polycrystals', and one in ten was off by a factor of 2."}, "notes": ["The crystal is taken as perfectly ordered, and any mixing of its elements on one kind of site, as in a solid solution, would usually lower the conductivity, and greatly if their masses differ widely.", "The conductivity is a mean over directions, for the perfect lattice as it is at 0 K, whether or not that survives to this temperature.", "The force constants were fitted to the forces in 70 randomly displaced supercells, with Born charges found by perturbation theory with r²SCAN.", "The strongest bonds set the cubic forces' share, which says little of a loosely held atom.", "The carriers' medians are weighted by the heat that each mode carries, and that of the free path needn't be the product of the other two. These medians follow whichever modes still carry the heat, so more scattering can raise them.", "Branches are counted from the lowest at each wavevector.", "The phonons' mesh has 375 wavevectors, and a listed mode's share of the heat is that of all its equivalent wavevectors together. The modes nearest Γ also stand for the longer waves that the mesh misses, so their shares, and those of the lowest frequencies, depend on the mesh.", "Tunnelling between branches is in the conductivity, and is left out of the shares of the heat and of the medians.", "An element's sites are numbered in the order in which the structure lists them.", "Wavevectors q are in the reciprocal axes of the conventional cell.", "The values leave out spin–orbit coupling.", "The remaining notes are on the crystal's structure and ground state.", "In a wide-gap oxide of Ti, V, Nb, Ta, Mo or W, the gap in r²SCAN is typically 0 to 15% below the measured edge of absorption, by our tests."], "values": {"conductivity_W_per_m_K": 2.7, "conductivity_by_axis_W_per_m_K": {"a": 2.8, "b": 2.8, "c": 2.5}, "isotopically_pure_conductivity_W_per_m_K": 2.7, "conductivity_in_100_nm_grains_W_per_m_K": 1.9, "conductivity_by_axis_within_one_100_nm_grain_W_per_m_K": {"a": 1.9, "b": 1.9, "c": 1.8}, "frequency_below_which_heat_is_carried_in_100_nm_grains_cm-1": {"50%": 40, "90%": 128}, "percent_of_heat_by_the_lowest_three_branches_in_100_nm_grains": 69, "lattice_thermal_diffusivity_mm2_per_s": 1.5, "isochoric_heat_capacity_MJ_per_m3_K": 1.87, "heat_carriers": {"median_free_path_nm": 44, "median_speed_km_per_s": 2.0, "median_lifetime_ps": 19, "percent_of_heat_capacity_that_carries_half_the_heat": 0.67}, "frequency_below_which_heat_is_carried_cm-1": {"50%": 35, "90%": 103}, "percent_of_heat_by_frequency_cm-1": {"0 to 20": 18, "20 to 40": 46, "40 to 60": 16, "60 to 80": 6, "80 to 100": 3, "100 to 120": 2, "120 to 140": 2, "140 to 160": 1, "160 to 180": 0, "over 180": 5}, "percent_of_heat_by_branch": {"1": 23, "2": 30, "3": 25, "4": 2, "5": 2, "6": 2, "7 to 60": 15}, "modes_that_carry_the_most_heat": [{"branch": 3, "at": "q = (1/5, 0, 0)", "equivalent_wavevectors": 6, "frequency_cm-1": 33, "speed_km_per_s": 4.4, "lifetime_ps": 33, "percent_of_heat": 9.2}, {"branch": 2, "at": "q = (1/5, 0, 0)", "equivalent_wavevectors": 6, "frequency_cm-1": 17, "speed_km_per_s": 2.3, "lifetime_ps": 73, "percent_of_heat": 5.5}, {"branch": 3, "at": "q = (0, 1/5, 1/5)", "equivalent_wavevectors": 6, "frequency_cm-1": 40, "speed_km_per_s": 4.2, "lifetime_ps": 20, "percent_of_heat": 4.0}, {"branch": 2, "at": "q = (1/5, 0, 1/5)", "equivalent_wavevectors": 6, "frequency_cm-1": 20, "speed_km_per_s": 2.2, "lifetime_ps": 57, "percent_of_heat": 3.4}, {"branch": 3, "at": "q = (1/5, 0, 1/5)", "equivalent_wavevectors": 6, "frequency_cm-1": 39, "speed_km_per_s": 4.1, "lifetime_ps": 17, "percent_of_heat": 3.3}, {"branch": 3, "at": "q = (0, 0, 1/5)", "equivalent_wavevectors": 2, "frequency_cm-1": 24, "speed_km_per_s": 4.2, "lifetime_ps": 45, "percent_of_heat": 2.9}, {"branch": 2, "at": "q = (0, 1/5, 1/5)", "equivalent_wavevectors": 6, "frequency_cm-1": 18, "speed_km_per_s": 2.0, "lifetime_ps": 56, "percent_of_heat": 2.6}, {"branch": 1, "at": "q = (1/5, 0, 1/5)", "equivalent_wavevectors": 6, "frequency_cm-1": 18, "speed_km_per_s": 2.0, "lifetime_ps": 55, "percent_of_heat": 2.5}], "heat_capacity_weighted_anharmonic_linewidth_percent_of_frequency": 3.1, "cubic_forces_at_classical_thermal_displacements_percent_of_harmonic": 17, "four_phonon_percent_of_heat_carrying_phonons_scattering": 5, "tunnelling_percent_of_conductivity": 12}, "structure": {"cell": {"a": 10.314, "c": 12.033}, "sites": [["Ba", "18f", 0.0392, 0.269, 0.2076], ["W", "3a", 0, 0, 0], ["W", "3b", 0, 0, 0.5], ["O", "18f", 0.0245, 0.1633, 0.9059], ["O", "18f", 0.0229, 0.1674, 0.4105]], "relaxed_in": "r²SCAN", "starting_structure": "a calculated one from the Alexandria database"}, "ground_state": {"method": "r²SCAN", "program": "dft", "energy_above_hull_meV_per_atom": 66, "magnetic_order": "none"}, "notes_on_the_results": {"notes": ["The conductivity would be 5% higher without four-phonon scattering, and unchanged in the relaxation-time approximation.", "Our own correction for the longest sound waves, which phono3py's mesh samples poorly, gives 14% of the conductivity.", "The grains' walls are taken to scatter every phonon. The conductivity in grains includes 0.32 W/(m K) of tunnelling, which was calculated again with the walls' scattering added to the modes' widths. The values by axis within one grain include tunnelling.", "Tunnelling isn't calculated again for the mean values without four-phonon scattering and with one isotope of each element, but is held at 0.33 W/(m K).", "By the fitted force constants, the lowest optical mode at Γ is 64 cm⁻¹, with 80% of its kinetic energy on Ba and 14% on W (11% on W1); and the lowest mode of the waves that double the cell, at q = (1/2, 0, 1/2), is 41 cm⁻¹, with 64% of its kinetic energy on Ba, 25% on W (25% on W2) and 11% on O. A mode can be low because its atoms are heavy, so these shares needn't show which atom is held most loosely.", "A separate calculation of its harmonic spectrum, by frozen waves, found no imaginary mode at its own wavevectors.", "The remaining notes are on the crystal's structure and ground state.", "The crystal lies 66 meV per atom above another structure of this formula, one built by analogy with a form of Sr₃WO₆, in space group P1."]}, "run_times": {"this_property": ["Drawing of randomly displaced supercells: 2 s on 4 vCPUs (AMD EPYC).", "r²SCAN single point, 72 runs: from 6 s (60 atoms, 4 k-points) to 34 s (100 atoms, 4 k-points) on 16 vCPUs, summing to 17 min.", "r²SCAN single point, 2 runs (80 atoms, 2 k-points): 23 s each on 4 vCPUs (AMD EPYC).", "r²SCAN DFPT permittivity and Born charges with their ground state (20 atoms, 32 k-points, further k-points of its own for the field's response): 17 s on 16 vCPUs (AMD EPYC).", "phono3py and FourPhonon, phonon Boltzmann transport with three-phonon scattering and randomly sampled four-phonon processes, after a fit of force constants to given forces (20 atoms, 375 three-phonon q-points): 5.0 min on 16 vCPUs (AMD EPYC).", "Together these used 6.1 vCPU-hours."]}}